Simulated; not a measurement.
{"formula": "LiZr2N3", "space_group": "Immm", "property": "refractive index and optical absorption", "method": {"name": "r²SCAN by independent particles, moved to HSE06's gap, without excitons, local fields, phonons or spin–orbit coupling", "program": "dft", "known_error": "In our tests on 54 crystals with direct gaps over 1.2 eV, it missed the refractive index measured below the gap by 3% on average, while Abbe numbers were about a quarter too high, and absorption near the edge was often only half the measured."}, "notes": ["The onsets share the error of HSE06's gap. In our tests on 150 semiconductors to which it gave 1 to 4 eV, HSE06 missed the measured gap by 0.3 eV on average, and was up to about 1 eV too narrow in ionic ones.", "Coordinates of k are in the reciprocal axes of the conventional cell."], "caution": "Some of these results are doubtful; see the notes after them.", "structure": {"cell": {"a": 3.249, "b": 4.366, "c": 9.905}, "sites": [["Li", "2a", 0, 0, 0], ["Zr", "4i", 0, 0, 0.3388], ["N", "2d", 0.5, 0, 0.5], ["N", "4j", 0.5, 0, 0.1904]], "relaxed_in": "r²SCAN", "starting_structure": "a guess, made by putting other elements into another crystal's structure, and relaxing or resizing it with learned potentials"}, "values": {"refractive_index_at_long_wavelengths": 2.85, "electronic_permittivity": 8.1, "refractive_index_at_589_nm": 3.14, "refractive_index_at_589_nm_by_polarisation": {"along a": 3.31, "along b": 3.1, "along c": 3.02}, "birefringence_at_long_wavelengths": 0.198, "birefringence_at_589_nm": 0.291, "abbe_number": null, "onset_of_direct_absorption_at_1_per_μm_eV": 2.55, "onset_above_band_gap_eV": 0.95, "onset_of_direct_absorption_at_10_per_μm_eV": 2.81, "direct_absorption_at_589_nm_per_μm": 0.019, "efficiency_of_an_ideal_solar_cell_0.5_μm_thick_by_direct_absorption_percent": 7.0}, "ground_state": {"method": "r²SCAN", "program": "dft", "energy_above_hull_meV_per_atom": 0, "magnetic_order": "none"}, "notes_on_the_results": {"notes": ["Every transition is moved up by 0.58 eV, which makes the least direct gap 1.71 eV, as in HSE06. The band gap in HSE06 is 1.60 eV, and without phonons nothing is absorbed between the two.", "The transition across r²SCAN's least direct gap, at the zone-boundary point k = (0, 0, 1), is forbidden or nearly so: its Kane energy 2|p|²/m is under 0.01 eV. The first transition at that point whose mean Kane energy is 1 eV or more lies 0.88 eV higher.", "Direct absorption that is under 1 per μm, but can still matter in a thick piece, begins at the least direct gap of 1.71 eV.", "Some polarisation reaches 1 per μm at 2.54 eV, and at 2.84 eV all of them do, a spread of 0.31 eV. By axis, it is first reached at 2.54 eV along a, 2.84 eV along b and 2.54 eV along c.", "Up to 9 eV, the mean ε₂, smoothed by 0.1 eV, has peaks of 8.2 at 3.4 eV and 8.9 at 5.0 eV.", "Light of 589 nm lies above the direct gap, so the index there is the real part of a complex one, which we haven't tested and which can change fast with the wavelength. The mean index rises by 0.4944 from 656 to 486 nm, for an Abbe number of 4.3, which doesn't count, since the crystal absorbs at or near those wavelengths.", "Sunlight (AM1.5G) offers 25.6 mA/cm² above the band gap of 1.60 eV, of which a film 500 nm thick on a mirror, with no reflection at its front, absorbs 6.0 by direct transitions. With only the radiative loss of a perfect absorber with that gap, a film's efficiency would be 7.0%.", "The remaining notes are on the crystal's structure and ground state.", "At its size, the gap in r²SCAN is typically 20 to 40% too narrow, by our tests, and can be under half the real one."]}, "run_times": {"this_property": ["HSE06 single point with band energies (6 atoms, 243 k-points, bands at 2 k-points): 7 s on 16 vCPUs (AMD EPYC).", "r²SCAN single point with independent-particle optics (6 atoms, 240 k-points, 120-point k-mesh for the optics, 48 bands, k·p interpolation between the k-points): 16 s on 4 vCPUs (Intel Xeon).", "r²SCAN single point with independent-particle optics (6 atoms, 240 k-points, 1 k-point for the optics, 19 empty bands): 8 s on 4 vCPUs (AMD EPYC).", "Together these used 3.5 vCPU-minutes."]}}